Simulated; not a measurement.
{"formula": "AsSeI", "space_group": "P2_1/m", "property": "relaxed structure and ground state", "method": {"name": "PBEsol", "program": "VASP 6.6.1", "in_general": "The crystal is relaxed with density functional theory in VASP, a plane-wave PAW code, using PBEsol, a GGA functional, with spin. DFT starts from a learned potential's guess (PET-MAD or PET-OMat) where that lies near the starting structure, and from the starting structure too where the guess goes far. A few collinear magnetic orders are tried wherever a moment survives, and the relaxation keeps the starting symmetry unless such an order lowers it. All this is at 0 K, for perfectly ordered crystals, without zero-point energy, spin–orbit coupling, a Hubbard U or long-range dispersion forces. VASP gives the energies, forces and stresses, and our own optimiser moves the atoms and the cell, with the stress corrected for the finite cutoff.", "caveats": ["Spin–orbit coupling, which is left out, may narrow this gap. In our tests on 207 iodides, pooled over methods from PBE and r²SCAN to hybrids and G₀W₀, it took 0.2 eV off the gap in the median, and up to 0.5."]}, "values": {"volume_Å3_per_atom": 29.9, "density_g_per_cm3": 5.2, "formation_energy_eV_per_atom": -0.188, "band_gap_eV": 1.04, "least_direct_gap_eV": 1.24, "magnetic_order": "none"}, "structure": {"cell": {"a": 6.773, "b": 3.878, "c": 6.84, "beta": 93.05}, "sites": [["As", "2e", 0.2209, 0.25, 0.0009], ["Se", "2e", 0.9098, 0.25, 0.7851], ["I", "2e", 0.6072, 0.25, 0.2724]], "relaxed_in": "PBEsol", "starting_structure": "a measured one from the Crystallography Open Database", "before_relaxation": {"space_group": "P2_1/c", "cell": {"a": 8.839, "b": 4.189, "c": 12.729, "beta": 129.99}, "sites": [["As", "4e", 0.2187, 0.1378, 0.3608], ["Se", "4e", 0.0844, 0.5389, 0.1814], ["I", "4e", 0.3577, 0.0106, 0.0819]]}}, "measured": ["The calculation began from the structure of COD 1530126 (Doklady Akademii Nauk SSSR 251, 1396, 1980)."], "notes_on_the_results": {"notes": ["Relaxed AsSeI: space group P2_1/m, 6 atoms in the primitive cell, 29.90 Å³ per atom, 5.20 g/cm³", "The crystal began in space group P2_1/c with 12 atoms in the primitive cell, and ended within 0.03 Å of this higher symmetry.", "Neighbours: As has 3 Se (1 at 2.51 and 2 at 2.61 Å) and 3 I (2 at 2.97 and 1 at 3.13 Å) [AsSe₃I₃ octahedron, angles 81 to 96°]. Se has 3 As (1 at 2.51 and 2 at 2.61 Å). I has 3 As (2 at 2.97 and 1 at 3.13 Å).", "The strongest bonds, judged by their lengths, form layers, and the shortest contact between those is Se–I at 3.97 Å.", "DFT ends in this structure from a learned potential's guess, which lay near the starting structure.", "Formation energy: −0.188 eV per atom, from grey As (space group R-3m), trigonal Se (space group P3_121) and solid I₂ (space group Cmce).", "Magnetism: no moments survive from a start with parallel spins.", "Band gap (PBEsol): 1.04 eV, indirect, from a point near k = (0.24, 0.13, 0.31) to the zone-boundary point k = (0, 0, 0.5). The least direct gap is 1.24 eV, at a point near k = (0.33, 0, −0.14). Spin–orbit coupling, which is left out, may narrow this gap. In our tests on 207 iodides, pooled over methods from PBE and r²SCAN to hybrids and G₀W₀, it took 0.2 eV off the gap in the median, and up to 0.5. Here k is in the reciprocal axes of the conventional cell."]}, "run_times": {"this_calculation": ["VASP, PBEsol single point, 2 runs (spin-polarised, light settings): 20 s (6 atoms, 24 k-points) and 28 s (12 atoms, 12 k-points) on 16 vCPUs.", "The learned potential PET-OMat, finite-difference Hessian to precondition DFT's relaxation, 5 runs: from 12 s (6 atoms) to 14 s (12 atoms) on 4 vCPUs (AMD EPYC), summing to 65 s.", "VASP, PBEsol relaxation, 5 runs: from 40 s (6 atoms, 24 k-points, 4 steps) to 5.5 min (12 atoms, 12 k-points, 18 steps) on 16 vCPUs, summing to 11 min.", "VASP, PBEsol single point with band energies (6 atoms, 48 k-points, bands at 219 k-points): 46 s on 16 vCPUs (AMD EPYC).", "Together these used 3.5 vCPU-hours."]}}